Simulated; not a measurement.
{"formula": "AgCuAl2Te4", "space_group": "I-4", "property": "point defect", "of": {"defect": "N on Te's site"}, "method": {"name": "HSE06 supercell at one k-point, with the atoms held where r²SCAN+rVV10 left them after a search in PBEsol, and corrected for its size", "program": "VASP 6.6.1, with our DFT code for the band gap and the permittivities, and pydefect 0.10.1 for the correction", "known_error": "Only two deep acceptors' levels were checked, which were 0.06 and 0.13 eV deeper than measured."}, "notes": ["Charges from +1 to −1 were calculated, in a supercell of 48 atoms whose images lie 11.5 Å apart. There, at one mean-value k-point, away from Γ, VASP relaxed eight defect structures with PBEsol, and then, with r²SCAN+rVV10, the best at each charge that the defect held. A relaxation stops, often at its first step in the second functional, once it is predicted to gain under 4 meV more in the first or 8 meV in the second, and that gain is counted. One that runs out of steps may have up to 50 meV left. The size correction (after Kumagai and Oba) uses a static permittivity of 9.7 to 9.9 by axis.", "Only the nearest neighbours are listed, so longer bonds may be left out.", "A shallow level's depth isn't the hybrid's own, since the model takes its mass and permittivity from the study in r²SCAN.", "The remaining notes are on the crystal's structure and ground state.", "r²SCAN+rVV10 puts Cu's and Ag's filled d levels too high, so such a compound's gap is typically 0.6 to 1.1 eV too narrow, and can close.", "With spin–orbit coupling a gap in r²SCAN+rVV10 is usually too narrow, so it needn't be nearer the real one than the gap without."], "caution": "Some of these results are doubtful; see the notes after them.", "values": {"host_band_gap_eV": 2.12, "stable_charges": [0, -1], "transition_levels": [{"charges": "0/-1", "above_valence_band_eV": 0.08, "below_conduction_band_eV": 2.04, "kind": "shallow acceptor"}]}, "structure": {"cell": {"a": 6.16, "c": 12.05}, "sites": [["Ag", "2a", 0, 0, 0], ["Cu", "2c", 0, 0.5, 0.25], ["Al", "2b", 0, 0, 0.5], ["Al", "2d", 0, 0.5, 0.75], ["Te", "8g", 0.2372, 0.2445, 0.3692]], "relaxed_in": "r²SCAN+rVV10", "starting_structure": "a calculated one from the Open Quantum Materials Database"}, "ground_state": {"method": "r²SCAN+rVV10", "program": "our DFT code", "energy_above_hull_meV_per_atom": 7, "magnetic_order": "none"}, "notes_on_the_results": {"notes": ["VASP then ran HSE06 on two of the defect's structures and on the perfect cell, with the atoms held. Those are the states that were stable in r²SCAN or might become so, and the hybrid hasn't tested any other charge. The valence-band top is the perfect cell's highest level, moved by r²SCAN's step from its k-point to the true top, and the gap of 2.1 eV is HSE06's by our DFT code. These values leave out spin–orbit coupling, which narrows the ground state's gap by 0.14 eV.", "As the Fermi level rises through the gap, the defect's charge goes from 0 to −1. (0/−1) is shallow: no deeper state of its hole was found, and a hydrogen-like model with a calculated band mass of 0.55 free-electron masses binds it by roughly 0.078 eV. No positive state was found to be stable in the gap.", "Counting from the valence-band top, the study from r²SCAN+rVV10's energies, in the same gap, has (0/−1) shallow, about 0.078 eV from the valence-band top by a hydrogen-like model.", "At a charge of −1, it has 2 Al at 1.83 Å, 1 Cu at 1.98 Å and 1 Ag at 2.31 Å, where Te had 1 Cu at 2.58 Å, 2 Al at 2.63 Å and 1 Ag at 2.75 Å, and lies 0.4 Å off the site, and one Cu atom has moved 0.9 Å towards the defect's site.", "In HSE06 some of the charge is in a band at a charge of 0, so that state is left out.", "These further numbers aren't settled. A state at a charge of 0 isn't counted, since some of the charge is in a band. If it is counted, then by HSE06's own states, at 0 and −1, (0/−1) lies 0.03 eV above the valence-band top. The energy of so spread a hole depends on the cell. At its one k-point, the perfect crystal's highest filled level lies 0.19 eV below the valence-band top, and the hole gains up to 0.10 eV by exchange with itself."]}, "run_times": {"this_property": ["Our DFT code, r²SCAN single point, 2 runs (8 atoms): 10 s (36 k-points) and 19 s (200 k-points) on 4 vCPUs (AMD EPYC).", "Our DFT code, r²SCAN single point with band energies, 3 runs (8 atoms): from 14 s (36 k-points, bands at 18 k-points) to 20 s (36 k-points, bands at 62 k-points) on 4 vCPUs (AMD EPYC), summing to 48 s.", "Our DFT code, HSE06 single point with band energies (8 atoms, 4×4×4 k-mesh, bands at 2 k-points): 80 s on 16 vCPUs (AMD EPYC).", "Our DFT code, r²SCAN DFPT Γ-point phonons, permittivity and Born charges with their ground state (8 atoms, 75 k-points, 6×6×6 k-mesh for the density and further k-points of its own for the field's response): 62 s on 16 vCPUs (AMD EPYC).", "pydefect, finite-size charge corrections, 8 runs: 2 to 3 s each on 4 vCPUs (AMD EPYC), summing to 17 s.", "Its runs, timed or not, include those on the perfect crystal, and the semilocal search for the defect's structures."]}}